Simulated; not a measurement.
{"step": "a step that breaks C155–H281 and forms C155–C169 and O234–H281, which the search gave in place of C–H–C → C–C + H on a nearby anion, in a cell of charge +1", "site": "one of the stack's own C–C bonds", "place": "1.1 Å into the 4H-SiC from interface 1, the Si face, (0001), of 4H-SiC under SiO₂", "stack": "SiO₂ on the polar faces of 4H-SiC (model 4)", "model": "The clean cell has 280 atoms and is 11.1 × 11.1 Å in the plane. It repeats 15 Å of 4H-SiC and 11 Å of amorphous SiO₂, with no vacuum. In the plane the 4H-SiC has r²SCAN's lattice constant (a = 3.078 Å). The film is one small, fully bonded network of about 2.3 g/cm³, which stands in for the glass. Interface 1 has 11 Si–O bonds to the film, with one C adatom on a hollow between three Si (the H3 site) and one C atom on a Si site of the top plane. Interface 2 has six C–Si and three C–O bonds to the film. The cell is one of 48 networks that were annealed by switching bonds under a model of springs, with eight H atoms on chosen sorts of site. The learned potential PET-MAD relaxed the lowest, and r²SCAN chose among eight for a low energy, a clean gap, a small field in the channel and a usual density. The cell was aged until 47 anneals and pushes with PET-MAD proposed nothing that r²SCAN put 0.01 eV lower. r²SCAN then relaxed its atoms and its period. A real interface has many local structures, and this is only one.", "method": "Plane-wave PAW DFT in our DFT code, with waves that fade out about a cutoff of 510 eV and end at 561, the one k-point (¼, ¼, ¼) and 0.01 eV of Gaussian smearing. A model of springs sketched routes for this step, with its possible partners and the sides from which they meet. PET-MAD and another learned potential followed those, and proposed 4 routes. The meta-GGA r²SCAN took a single point at each one's top, and relaxed the ends of each, with all atoms free in a fixed lattice. It ran a climbing-image nudged elastic band of five inner images on 3 of them, and the one with about the lowest top is given, with a preference for the named bonds and for low ends. The screened hybrid HSE06 then relaxed that route's ends and band again. The values in the double range-separated hybrid HISS are single points on HSE06's structures. A charge's periodic images are removed by this study's own solution of Komsa and Pasquarello's model for layered dielectrics. A band edge is the bulk's in the same functional, lined up by the potential in its layer. Every functional's start, top and end were solved with a search for lower electronic states. This is one step at one site of one model, and another mechanism can be lower. The energies have no vibrations, tunnelling or temperature.", "known_errors": "Against 10 measured activation energies of H₂'s reaction with dangling bonds and of the H's loss, with zero-point terms, HSE06 was 0.35 eV off on average (16% of their size). That missed our marks, but beat predicting no change between like cases. The others' mean misses were: HISS 0.36 eV (17%), r²SCAN 0.39 eV (18%). At the Si and Ge of a channel, its barriers counted from H₂ in the gas were on average 0.33 eV too low (21%), and its energies to free an H atom 0.48 eV too high (18%). Some of the measured barriers count from H₂ dissolved in the oxide, which could move that first error by 0.1 eV (6%) either way. Those are all in Si, SiGe, SiC or SiO₂, and no other material's, passivant's or step's energy was checked. In 162 cases drawn at random, a wider search from another seed found a top over 0.1 eV lower in r²SCAN for 11, by up to 1.05 eV (65% of its barrier). In 124 cases, VASP's r²SCAN barrier on the same structures differed by 0.01 eV on average (0.9%).", "notes": ["The path was begun for the named step, so a more direct one between these ends can be much lower.", "In HSE06 and r²SCAN the step between the relaxed ends differs from its name, as C169–H281 is parted at both ends.", "In HSE06 and r²SCAN H281 starts on C155 alone, and not midway in a bond.", "In r²SCAN another route's end, with the products placed otherwise, lies 0.48 eV under this one's, so the barrier from there is that much higher."], "conventions": "The reaction energy is the end's less the start's. Each is this route's own local minimum, with the reactants or the products side by side, and their lowest form can lie well under it. Atoms keep their numbers in the clean stack, but for added ones and the site's own H, which follow those, and z runs across the layers. Each near atom is given in one periodic image, so a bond may cross the cell's edge. An IAO charge is an atom's charge in our DFT code's intrinsic atomic orbitals. This thin cell's gap is wider than the bulk's, so it can hold a carrier on atoms that it would leave in a thick layer.", "bonds_in_HSE06": {"broken": ["C155–H281"], "formed": ["C155–C169", "O234–H281"]}, "barrier_eV": {"HSE06": 1.43, "HISS": 1.62, "r²SCAN": 1.57}, "reverse_barrier_eV": {"HSE06": 1.42, "HISS": 1.54, "r²SCAN": 1.32}, "reaction_energy_eV": {"HSE06": 0.02, "HISS": 0.08, "r²SCAN": 0.25}, "agreement_of_the_functionals": {"spread_of_the_barrier": "0.19 eV, or 13% of HSE06's barrier", "all_give_the_reaction_energy_one_sign": true}, "paths": {"HSE06": {"distance_along_it_angstrom": [0.0, 0.83, 1.49, 2.03, 2.76, 3.48, 4.26], "uncorrected_energy_eV": [0.0, 0.63, 0.68, 0.64, 1.43, 0.25, -0.01], "lengths_angstrom": {"C155–C169": [2.69, 2.24, 1.66, 1.63, 1.66, 1.65, 1.65], "C155–H281": [1.09, 1.11, 1.11, 1.12, 1.47, 2.27, 2.63], "C169–H281": [1.66, 1.82, 2.04, 2.11, 2.33, 2.8, 3.32], "O234–H281": [3.05, 2.71, 2.35, 2.05, 1.31, 0.98, 1.01]}}, "r²SCAN": {"distance_along_it_angstrom": [0.0, 0.72, 1.55, 1.96, 2.63, 3.35, 4.12], "uncorrected_energy_eV": [0.0, 0.42, 0.78, 0.78, 1.56, 0.46, 0.22], "lengths_angstrom": {"C155–C169": [2.68, 2.42, 1.67, 1.65, 1.68, 1.67, 1.66], "C155–H281": [1.1, 1.11, 1.12, 1.12, 1.49, 2.28, 2.63], "C169–H281": [1.63, 1.83, 2.08, 2.1, 2.34, 2.82, 3.31], "O234–H281": [3.07, 2.66, 2.2, 2.03, 1.3, 0.99, 1.01]}}}, "hydrogen's_vibrations_in_r²SCAN": {"moving_atoms_with_all_others_held": ["H281"], "harmonic_modes_per_cm": {"start": [748, 790, 2777], "top": ["1469i", 970, 1638], "end": [712, 1461, 2798]}, "zero_point_energy_to_add_eV": {"barrier": {"H": -0.106, "D": -0.075}, "reverse_barrier": {"H": -0.146, "D": -0.104}, "reaction_energy": {"H": 0.041, "D": 0.029}}}, "rates": {"about": "Estimates as (kT/h) exp(−barrier/kT), with any zero-point term above, and with no entropy or tunnelling. They are for atoms that already lie as at that end, so the supply of a reactant isn't in them. A barrier under 0.15 eV has none, nor has a path with no top between its ends, or an end that is held or that lies over a dip. The isotope ratio is from the harmonic partition functions of the modes above. An error of 0.1 eV is a factor of 18 at 125 °C, and of 6 at 400 °C.", "forward at 125 °C": {"log10_per_second": {"HSE06": -3.8, "HISS": -6.2, "r²SCAN": -5.6}, "spread_in_decades": 2.4, "rate_over_that_with_D_for_every_moving_H": 2.7}, "forward at 400 °C": {"log10_per_second": {"HSE06": 3.2, "HISS": 1.8, "r²SCAN": 2.2}, "spread_in_decades": 1.4, "rate_over_that_with_D_for_every_moving_H": 2.0}, "reverse at 125 °C": {"log10_per_second": {"HSE06": -3.2, "HISS": -4.7, "r²SCAN": -1.9}, "spread_in_decades": 2.8, "rate_over_that_with_D_for_every_moving_H": 3.7}, "reverse at 400 °C": {"log10_per_second": {"HSE06": 3.6, "HISS": 2.7, "r²SCAN": 4.4}, "spread_in_decades": 1.7, "rate_over_that_with_D_for_every_moving_H": 2.2}}, "electrons_in_HSE06": {"gap of 4H-SiC, eV": 3.13, "start": {"iao_charges": {"H281": 0.18, "C155": -0.99, "C169": 0.01, "O234": -0.9}, "localised orbitals over the valence edge of 4H-SiC": [{"eV": 1.7, "spin": "both", "filling": 0.0, "largest_shares": {"C169": 0.32, "C152": 0.08, "C153": 0.07, "H281": 0.06}}]}, "top": {"iao_charges": {"H281": 0.37, "C155": -0.81, "C169": -0.09, "O234": -0.82}}, "end": {"iao_charges": {"H281": 0.41, "C155": -0.79, "C169": -0.09, "O234": -0.74}}}, "ends_in_HSE06": {"start": [{"atom": "H281", "bonds_angstrom": {"C155": 1.093}}, {"atom": "C155", "bonds_angstrom": {"H281": 1.093, "Si173": 1.841, "Si172": 1.859, "Si140": 1.903}, "bond_angles_degrees": [101.2, 102.8, 109.8, 111.5, 114.2, 116.2]}, {"atom": "C169", "bonds_angstrom": {"H183": 1.095, "C152": 1.466, "C153": 1.472}, "bond_angles_degrees": [113.5, 114.0, 130.8]}, {"atom": "O234", "bonds_angstrom": {"Si192": 1.617, "Si172": 1.633}, "bond_angles_degrees": [166.3]}], "end": [{"atom": "H281", "bonds_angstrom": {"O234": 1.005}}, {"atom": "C155", "bonds_angstrom": {"C169": 1.647, "Si172": 1.902, "Si173": 1.912, "Si140": 1.927}, "bond_angles_degrees": [102.5, 104.2, 105.8, 110.4, 115.6, 116.8]}, {"atom": "C169", "bonds_angstrom": {"H183": 1.092, "C153": 1.632, "C152": 1.635, "C155": 1.647}, "bond_angles_degrees": [105.2, 105.5, 105.6, 113.1, 113.2, 113.3]}, {"atom": "O234", "bonds_angstrom": {"H281": 1.005, "Si192": 1.735, "Si172": 1.857}, "bond_angles_degrees": [101.5, 102.8, 153.1]}]}, "near_atoms_in_HSE06_angstrom": {"start": {"H281": [-1.05, 0.02, -1.03], "O234": [1.2, -0.95, 0.8], "C155": [-0.11, 0.27, -1.52], "Si172": [1.07, -0.99, -0.83], "H183": [-2.44, -0.38, 0.1], "O233": [-0.08, 2.08, 0.66], "Si173": [0.14, 2.01, -0.96], "C169": [-2.64, -0.46, -0.98], "Si192": [0.95, -1.01, 2.39], "O280": [-0.26, 0.01, 2.69], "C160": [2.74, -0.5, -1.45], "C154": [0.53, -2.7, -1.46], "O267": [2.82, 1.52, 0.78], "C152": [-2.51, -1.82, -1.51], "C161": [1.84, 2.48, -1.58], "Si140": [-0.28, 0.22, -3.42], "C153": [-3.27, 0.74, -1.55], "O226": [0.45, -2.49, 2.73], "Si170": [-2.86, 2.57, -0.95], "O256": [2.22, -0.83, 3.38], "C124": [-1.99, -0.28, -4.05], "Si137": [-2.47, -1.97, -3.45], "Si138": [-3.3, 0.91, -3.47], "Si166": [-4.25, -2.5, -0.98], "Si167": [-5.07, 0.41, -0.88]}, "top, those over 0.1 Å from the start": {"H281": [0.0, 0.0, 0.0], "O234": [0.83, -0.72, 0.7], "C155": [-0.49, 0.14, -1.38], "Si172": [1.0, -1.1, -0.97], "H183": [-2.12, -0.31, 0.04], "Si173": [0.03, 1.98, -0.97], "C169": [-2.05, -0.31, -1.05], "Si192": [0.83, -0.93, 2.39], "O280": [-0.39, 0.03, 2.74], "C152": [-2.39, -1.84, -1.5], "C161": [1.78, 2.4, -1.56], "C153": [-3.16, 0.79, -1.53], "O226": [0.48, -2.46, 2.62], "O256": [2.15, -0.74, 3.32], "Si166": [-4.13, -2.46, -0.99], "Si167": [-4.94, 0.41, -0.89]}, "end, those over 0.1 Å from the start": {"H281": [0.58, 0.37, 0.86], "O234": [0.94, -0.57, 0.84], "C155": [-0.5, 0.15, -1.53], "Si172": [0.92, -0.99, -0.97], "H183": [-2.03, -0.27, 0.0], "O233": [-0.09, 1.93, 0.64], "Si173": [0.03, 1.92, -1.03], "C169": [-2.02, -0.29, -1.09], "Si192": [0.89, -0.99, 2.53], "O280": [-0.35, -0.06, 2.86], "C152": [-2.4, -1.83, -1.51], "C153": [-3.16, 0.79, -1.55], "O226": [0.58, -2.52, 2.59], "Si166": [-4.13, -2.44, -0.99], "Si167": [-4.93, 0.42, -0.9]}}, "other_routes_in_r²SCAN": ["Its top lies 0.00 eV over the given one's, and in it C169–H281 doesn't change as named and C155–C169 doesn't change as named.", "Its top lies 0.00 eV over the given one's, and in it C169–H281 doesn't change as named and C155–C169 doesn't change as named."], "run_times": ["r²SCAN relaxation in our DFT code (280 atoms): 35 s on 16 vCPUs (AMD EPYC).", "r²SCAN single point with a search for lower states in our DFT code (280 atoms): 129 s on 16 vCPUs (AMD EPYC).", "sketches of the reaction's routes from a model of springs: 3 s on 2 vCPUs (AMD EPYC).", "searches for saddles and their ends with a learned potential, and not DFT (281 atoms): 28 s on one shared H100.", "r²SCAN single point in our DFT code, 4 runs (281 atoms): 62 to 122 s each on 16 vCPUs (AMD EPYC 9755, Intel Xeon, Intel Xeon 6975P-C).", "r²SCAN relaxation of a reaction's end in our DFT code, 5 runs (281 atoms): 72 to 178 s each on 16 vCPUs (AMD EPYC, AMD EPYC 9755, Intel Xeon).", "search of the reaction's routes with the learned potential PET-MAD (281 atoms): 1,400 s on 16 vCPUs (AMD EPYC).", "r²SCAN relaxation of a reaction's end in our DFT code, 2 runs (281 atoms): 10 s each on one H100.", "r²SCAN elastic band in our DFT code, 3 runs (281 atoms): 34 to 54 s each on one H100.", "r²SCAN single point with a search for lower states in our DFT code, 3 runs (281 atoms): 10 to 12 s each on one H100.", "HSE06 relaxation in our DFT code (280 atoms): 266 s on 16 vCPUs (AMD EPYC).", "HSE06 single point with a search for lower states in our DFT code (280 atoms): 32 s on one H200.", "HSE06 relaxation of a reaction's end in our DFT code, 2 runs (281 atoms): 18 to 23 s each on one H100.", "HSE06 elastic band in our DFT code (281 atoms): 80 s on one H100.", "HSE06 single point with a search for lower states in our DFT code, 3 runs (281 atoms): 30 to 38 s each on one H100.", "HISS single point with a search for lower states in our DFT code, 3 runs (281 atoms): 50 to 79 s each on one H100.", "HISS single point with a search for lower states in our DFT code (280 atoms): 51 s on one H200.", "r²SCAN displacements of hydrogen in our DFT code, 3 runs (281 atoms): 173 to 276 s each on 16 vCPUs (Intel Xeon)."]}